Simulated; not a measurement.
{"formula": "ZrTi2Pt4Sb4", "space_group": "I-42m", "property": "dielectric response", "method": {"name": "r²SCAN perturbation theory, at 0 K", "program": "dft"}, "notes": ["In our tests on crystals that have gaps under 1.5 eV and no Pb or Bi, the electronic permittivity was up to 40% off.", "The indices and the reflectance, at normal incidence, hold well below the gap and above the vibrations, and the polarisability is by Clausius and Mossotti's relation. A single permittivity is a mean over directions, and the single index and the reflectance follow from the mean electronic permittivity. The principal indices are listed lowest first, and the birefringence is their spread.", "Tensors have x along a and y in the plane of a and b, and a Born tensor is that of the atom at its site's listed position, with a row for each direction of the field. An element's sites are numbered in the structure's order.", "The listed frequencies are harmonic, at Γ and transverse, with each degenerate set given once. Stability away from Γ wasn't calculated.", "The static permittivity is for a cell that keeps its shape, so it leaves out any part from a piezoelectric strain.", "The values leave out spin–orbit coupling.", "The remaining notes are on the crystal's structure and ground state.", "With spin–orbit coupling a gap in r²SCAN is usually too narrow, so it needn't be nearer the real one than the gap without."], "caution": "Some of these results are doubtful; see the notes after them.", "values": {"static_permittivity": 20.8, "electronic_permittivity": 17.3, "ionic_permittivity": 3.5, "refractive_index": 4.16, "principal_refractive_indices": [4.104, 4.192, 4.192], "birefringence": 0.088, "reflectance_below_the_gap": 0.375, "electronic_polarisability_Å3_per_formula_unit": 48.8, "static_permittivity_tensor": [[21.2, 0, 0], [0, 21.2, 0], [0, 0, 20.1]], "electronic_permittivity_tensor": [[17.6, 0, 0], [0, 17.6, 0], [0, 0, 16.8]], "born_charges_e": [{"site": "Zr", "mean": 2.75, "tensor": [[2.89, 0, 0], [0, 2.89, 0], [0, 0, 2.47]]}, {"site": "Ti", "mean": 2.37, "tensor": [[2.27, 0.26, 0], [-0.26, 2.27, 0], [0, 0, 2.58]]}, {"site": "Pt", "mean": -3.44, "tensor": [[-3.44, 0.15, 0.08], [0.15, -3.44, 0.08], [-0.45, -0.45, -3.43]]}, {"site": "Sb1", "mean": 1.15, "tensor": [[1.46, 0, 0], [0, 0.93, 0], [0, 0, 1.04]]}, {"site": "Sb2", "mean": 1.98, "tensor": [[1.97, 0.07, 0], [0.07, 1.97, 0], [0, 0, 2.0]]}], "infrared_active_frequencies_cm-1": [89, 93, 116, 135, 138, 145, 163, 168, 191, 215, 223, 243, 251, 265], "permittivity_that_each_adds": [0.02, 0.25, 0.12, 0.0, 0.02, 0.12, 0.29, 0.43, 0.61, 0.4, 0.95, 0.06, 0.23, 0.0], "other_optical_frequencies_cm-1": [99, 101, 104, 138, 167, 183, 249], "highest_polar_longitudinal_frequency_cm-1": 265}, "structure": {"cell": {"a": 6.278, "c": 12.281}, "sites": [["Zr", "2a", 0, 0, 0], ["Ti", "4d", 0, 0.5, 0.25], ["Pt", "8i", 0.2372, 0.2372, 0.1345], ["Sb", "4c", 0, 0.5, 0], ["Sb", "4e", 0, 0, 0.266]], "relaxed_in": "r²SCAN", "starting_structure": "a calculated one from the Open Quantum Materials Database"}, "ground_state": {"method": "r²SCAN", "program": "dft", "energy_above_hull_meV_per_atom": 11, "magnetic_order": "none"}, "notes_on_the_results": {"notes": ["The k-mesh may be coarse for the vibrations. It wasn't refined further, since a small error in their forces would change the static permittivity by under 4%.", "The least direct gap is only 1.34 eV in r²SCAN, whose gaps are usually too narrow, so the electronic permittivity and the figures that grow with it may be too large. In our tests r²SCAN's ε∞ was 7% above measurement in GaAs, but 29% in Cu₂O, whose band edge has d states.", "Of the 3.50 that the ions add to the mean permittivity, 0.95 comes from the vibration at 223 cm⁻¹ (kinetic energy 42% Zr, 33% Ti, 14% Pt and 11% Sb), 0.61 from that at 191 cm⁻¹ (59% Sb and 28% Pt) and 0.43 from that at 168 cm⁻¹ (65% Sb and 34% Pt). The lowest vibration that adds 0.1 or more is at 93 cm⁻¹ (77% Pt and 19% Sb), and adds 0.25. The polar vibrations' mean frequency, weighted by what each adds and taken over inverse squares, is 170 cm⁻¹.", "The lowest optical vibration's kinetic energy is 68% Pt and 32% Sb, and the highest one's 76% Ti and 20% Sb.", "The remaining notes are on the crystal's structure and ground state.", "Without spin–orbit coupling, a narrow gap in r²SCAN of a compound of Sb, Te, Hg or Tl can be too wide as well as too narrow."], "on_the_method": {"known_error": "In our tests against measurements, in r²SCAN, electronic permittivities over 5, in transition metals' compounds, were typically 16% too high (12 crystals), and static ones from 20 to 40 were 16% off (20, mostly measured at room temperature)."}}, "run_times": {"this_property": ["r²SCAN DFPT Γ-point phonons, permittivity and Born charges with their ground state (11 atoms, 5×5×5 k-mesh, further k-points of its own for the field's response): 55 s on 16 vCPUs (AMD EPYC)."]}}